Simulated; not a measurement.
{"formula": "CaAu11Si", "space_group": "C2/m", "property": "electric field gradients and quadrupole couplings", "method": {"name": "r²SCAN", "program": "dft", "known_error": "These runs use's own PAW data, which differ from the ground state's."}, "notes": ["The gradients are for atoms at rest. Vzz is the tensor's principal value of largest size. A coupling is the size of eQVzz/h, for the isotope's tabulated quadrupole moment Q (Stone, IAEA, INDC(NDS)-0833, 2021). A site's number counts its element's sites in the structure's order.", "Spin–orbit coupling is left out, which can move the gradients at and beside Au. In our tests it moved some heavy elements' by next to nothing, and Bi's in Bi₂Se₃ by over half."], "caution": "Some of these results are doubtful; see the notes after them.", "values": {"sites": {"Ca": {"Vzz_1e21_V_per_m2": -0.28, "asymmetry": 0.05, "isotope": "43Ca", "quadrupole_coupling_size_MHz": 0.272, "highest_NQR_line_MHz": 0.058}, "Au1": {"Vzz_1e21_V_per_m2": -16.0, "asymmetry": 0.78, "Vzz_axis": "along b", "isotope": "197Au", "quadrupole_coupling_size_MHz": 212, "highest_NQR_line_MHz": 116}, "Au2": {"Vzz_1e21_V_per_m2": 14.9, "asymmetry": 0.91, "Vzz_axis": "at 69° to its shortest bond (to Au)", "isotope": "197Au", "quadrupole_coupling_size_MHz": 197, "highest_NQR_line_MHz": 111}, "Au3": {"Vzz_1e21_V_per_m2": -13.2, "asymmetry": 0.23, "Vzz_axis": "at 30° to its shortest bond (to Si)", "isotope": "197Au", "quadrupole_coupling_size_MHz": 174, "highest_NQR_line_MHz": 87.8}, "Au4": {"Vzz_1e21_V_per_m2": -13.3, "asymmetry": 0.68, "Vzz_axis": "towards a neighbouring Au", "isotope": "197Au", "quadrupole_coupling_size_MHz": 176, "highest_NQR_line_MHz": 94.4}, "Si": {"Vzz_1e21_V_per_m2": -4.51, "asymmetry": 0.6}}}, "structure": {"cell": {"a": 5.481, "b": 13.649, "c": 6.799, "beta": 106.7}, "sites": [["Ca", "2a", 0, 0, 0], ["Au", "2c", 0, 0, 0.5], ["Au", "4e", 0.25, 0.25, 0], ["Au", "8j", 0.0638, 0.3959, 0.2232], ["Au", "8j", 0.1346, 0.176, 0.3506], ["Si", "2d", 0, 0.5, 0.5]], "relaxed_in": "r²SCAN", "starting_structure": "a calculated one from the Alexandria database"}, "ground_state": {"method": "r²SCAN", "program": "dft", "energy_above_hull_meV_per_atom": 40, "magnetic_order": "none"}, "notes_on_the_results": {"notes": ["By Löwdin's projections in the DFT code, Au1's d orbitals hold 9.70 electrons, and dxy + dx²−y² − (dxz + dyz)/2 − dz² is −0.01, with z along the axis of Vzz; Au2's d orbitals hold 9.73 electrons, and dxy + dx²−y² − (dxz + dyz)/2 − dz² is −0.02, with z along the axis of Vzz; Au4's d orbitals hold 9.78 electrons, and dxy + dx²−y² − (dxz + dyz)/2 − dz² is +0.02, with z along the axis of Vzz. These counts move charge from anions to cations, so they compare only between sites with like neighbours, and to about 0.03 electron. A positive imbalance makes Vzz more positive, but uneven p orbitals, which aren't counted, often outweigh it.", "The gradient at Au1, Au2, Au3 and Au4 is less sure than the known error says. Those of linear gold(I) were 11 to 38% too small, and those of square-planar gold(III) up to 1.9 mm/s off, most of all where the measured one is near zero.", "At Ca and Si, a coarser mesh of k-points may change the gradient by up to a quarter, or by 0.04 × 10²¹ V/m² where it is small.", "Where the asymmetry is near 1, Vzz's sign and axis say little."]}, "run_times": {"this_property": ["r²SCAN single point with electric field gradients (13 atoms, 864 k-points): 44 s on 16 vCPUs (Intel Xeon).", "r²SCAN single point with electric field gradients on a coarser k-mesh as a check (13 atoms, 420 k-points): 2.4 min on 4 vCPUs (Intel Xeon).", "r²SCAN single point (13 atoms, 420 k-points): 34 s on 16 vCPUs (Intel Xeon).", "Together these used 30 vCPU-minutes."]}}